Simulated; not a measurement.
{"formula": "Mn2TiSnO6", "space_group": "R3", "property": "magnetocrystalline anisotropy and orbital moments", "method": {"name": "r²SCAN with spin–orbit coupling, in the projected form, by second variation, without the spins' canting", "program": "dft", "known_error": "On insulators with first-row d³ or high-spin d⁵ ions in our tests, it missed the measured anisotropy by up to 0.35 meV per magnetic atom. On eight of those in the DFT code, second variation missed by up to 0.13 meV, which was half of that crystal's measured value, and gave the wrong sign for one with a tiny anisotropy. r²SCAN has no unique form for spins that can tilt. On 60 random magnets with small cells, in the DFT code but with older PAW data and coarser k-meshes, the spin–orbit part in its multicollinear form, which we trust less, differed from the projected form's by a median of 21%, and had the other sign for 6."}, "notes": ["The anisotropy is for 0 K, and includes the dipolar energy.", "The remaining notes are on the crystal's structure and ground state.", "In our tests on oxides of divalent Mn or Ni, the gap in r²SCAN with a U was mostly too narrow, by up to 1.8 eV.", "r²SCAN+U can choose the wrong magnetic order, or give one to a crystal that really has none."], "caution": "Some of these results are doubtful; see the notes after them.", "values": {"anisotropy_constant_MJ_per_m3": -0.056, "anisotropy_energy_meV_per_magnetic_atom": -0.02, "easy_plane_at_right_angles_to": "c", "direction_is_clear_of_the_known_error": false}, "structure": {"cell": {"a": 5.305, "c": 13.85}, "sites": [["Mn", "3a", 0, 0, 0], ["Mn", "3a", 0, 0, 0.4954], ["Ti", "3a", 0, 0, 0.219], ["Sn", "3a", 0, 0, 0.7173], ["O", "9b", 0.0514, 0.7131, 0.2862], ["O", "9b", 0.058, 0.3586, 0.7883]], "relaxed_in": "r²SCAN+U (U = 1.7 eV on Mn and 1.4 eV on Ti)", "starting_structure": "a calculated one from the Alexandria database"}, "ground_state": {"method": "r²SCAN+U", "program": "dft", "energy_above_hull_meV_per_atom": 39, "magnetic_order": "ferrimagnetic"}, "notes_on_the_results": {"notes": ["In the calculated order, spins are opposed in all of the Mn1–Mn2 pairs at 3.80 Å and in all at 3.87 Å. An element's sites are numbered as they come in the structure. The real crystal's pattern can be another.", "Spin–orbit coupling is added to the collinear state by second variation. In r²SCAN the spin moments within atomic spheres are Mn1 4.14, Mn2 −4.10, Ti 0.04 μB. This calculation leaves out the U, so its moments and gap differ from the ground state's. Without spin–orbit coupling, and on a rough k-mesh, the gap is about 1.7 eV.", "The spins come out lying in the plane at right angles to c. Along c they cost 0.0196 meV per magnetic atom more, so K = −0.056 MJ/m³. K is less than semilocal functionals usually miss by in an insulator, so which direction is easier isn't settled.", "In meV per magnetic atom, the energy along a less that along c is made of −0.0090 from spin–orbit coupling in second variation and −0.0106 from the dipolar fields between the atoms (without a sample's shape). Half the change in each element's spin–orbit energy is Mn −0.0015, Ti −0.0031, Sn −0.0074, O +0.0025. That splits what two elements cause together equally between them, and would add up to the first part if second order were exact.", "Orbital moments projected on orthogonalised (Löwdin) atomic orbitals are all under 0.002 μB.", "The dipolar part is summed over the spin density of the run without spin–orbit coupling. It leaves out each atom's field on itself, taking an atom to be all the points that lie nearest to it. With touching spheres as the atoms, it would be +0.0010 meV per magnetic atom, in place of −0.0106.", "In its projected form, r²SCAN sees the spin density only along the direction that is being tested, so a tilt of the spins away from that direction has no exchange field. Symmetry lets the spins cant when they lie along some of these directions. The projected form leaves out the energy of that canting, which can exceed the whole anisotropy, and reverse its sign. Second variation in the multicollinear form, which includes canting but can also give an ion a false anisotropy, above all one of spin ½, would make the whole energy along a less that along c −0.0292 meV per magnetic atom, in place of −0.0196.", "The finest k-mesh has 784 points, with a smearing of 0.05 eV. The directions are compared by their free energies at that smearing. The PAW data and the cutoff, of 594 eV, are the defaults of the DFT code.", "The remaining notes are on the crystal's structure and ground state.", "Its opposed Mn moments are equal, as in an antiferromagnet, and it counts as ferrimagnetic only because no symmetry relates their sites."]}, "run_times": {"this_property": ["r²SCAN single point (10 atoms, 98 k-points, spin-polarised): 10 s on 4 vCPUs (Intel Xeon).", "NumPy and SciPy, dipolar sum over the spin density: 5 s on 4 vCPUs (Intel Xeon).", "r²SCAN single point with force-theorem magnetic anisotropy, continued from the converged state, 3 runs (10 atoms, 98 k-points, spin-polarised): from 26 s to 2.2 min (784-point k-mesh for the non-self-consistent bands) on 4 vCPUs (Intel Xeon), summing to 4.0 min.", "Together these used 17 vCPU-minutes."]}}